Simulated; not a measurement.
{"formula": "CsCoO2", "space_group": "Cmce", "property": "Bader charges", "method": {"name": "r²SCAN+U (U = 2.3 eV on Co), with Bader's analysis of the density", "program": "our DFT code", "known_error": "In our tests on over 100 crystals, our DFT code's and VASP's mean charges of an element differed by 0.01 e in the median, and by about 0.3 e at most, in perchlorates, where our DFT code's match a calculation with all the electrons."}, "notes": ["A Bader charge is not an oxidation state: in a salt it's usually smaller, and in an alloy it also counts how the atoms share the space.", "Our own script averages the atoms' charges, and gives any maximum of the density on a bond between two like atoms of a non-metal or metalloid to those atoms.", "The remaining notes are on the crystal's structure and ground state.", "In our tests on oxides, the gap in r²SCAN with a U missed measured ones by 0.5 eV on average, and was about as often too wide as too narrow.", "r²SCAN+U can choose the wrong magnetic order, or give one to a crystal that really has none."], "structure": {"cell": {"a": 6.128, "b": 12.189, "c": 8.286}, "sites": [["Cs", "8f", 0, 0.1635, 0.073], ["Co", "8f", 0, 0.0485, 0.6481], ["O", "8e", 0.25, 0.4156, 0.25], ["O", "8f", 0, 0.099, 0.4306]], "relaxed_in": "r²SCAN+U (U = 2.3 eV on Co)", "starting_structure": "a calculated one from the Materials Project"}, "values": {"mean_charges_e": {"Cs": 0.86, "Co": 1.55, "O": -1.2}, "mean_basin_volumes_Å3": {"Cs": 34.2, "Co": 9.8, "O": 16.7}}, "ground_state": {"method": "r²SCAN+U", "program": "our DFT code", "energy_above_hull_meV_per_atom": 0, "magnetic_order": "antiferromagnetic"}, "run_times": {"this_property": ["Our DFT code, r²SCAN+U single point with Bader charges (16 atoms, 144 k-points, spin-polarised): 52 s on 16 vCPUs (AMD EPYC)."]}}